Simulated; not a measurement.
{"material": "amorphous Ti₀.₈Tb₀.₂O₁.₃₈N₀.₃₅ on 4H-SiC", "family": "amorphous insulators on GaN and silicon carbide", "design": {"channel": "4H-SiC", "host": "Ti", "guest": "Tb", "share": 0.2, "nitrogen": 0.2}, "what": "one periodic stack of amorphous Ti₀.₈Tb₀.₂O₁.₃₈N₀.₃₅ and 4H-SiC(0001), with two interfaces", "formula": "Tb7Ti29C120H24N15O58Si120", "method": "Quenched from the melt with the learned potential PET-MAD, and partly relaxed in r²SCAN (our DFT code) with the channel's inner planes held. The barriers use this stack's line-up, HSE06 edges for the channel, and dielectric-dependent PBE0 edges for the vibrating glass. The channel is two mirrored halves, whose backs are capped with hydrogen and face each other across a gap.", "check_against_measurements": {"summary": "Barriers for holes were compared with 18 photoemission values from three groups, mostly of simple oxides on GaN. A change of insulator within one group's values was 0.63 eV off, against 1.03 eV for predicting no change, but among the metal oxides alone it was hardly better than predicting no change. Barriers for electrons failed the same check (1.6 eV off, no better than no change), and oxynitrides, the interface's own dipole and the other properties are unchecked.", "properties": {"barrier for holes": {"bar": "missed, with an error in a change of 0.63 eV, where 0.5 was allowed and predicting no change gives 1.03", "least_change_taken_as_resolved": "0.65 eV"}}, "failed": {"barrier for electrons": "an error in a change of 1.63 eV, against a bar of 0.50 and 1.60 for predicting no change"}}, "known_limit": "Against 12 measured cases on GaN and SiC, ten of this method's conduction edges were within about 0.8 eV, as often high as low. MgO's was about 3 eV too low, and that of an oxide of Al and Ti 1.5 eV too high. So a change in the barrier for electrons between insulators was no better than predicting none. Where our DFT code holds a lanthanide's 4f shell in the core, it uses pslibrary's PAW files with an added f projector. That projector was set by agreement with VASP, so a repeat in VASP isn't wholly independent.", "caveats": ["The learned potential treated Tb as Y. DFT has Tb with its 4f shell in the core, so the edges leave out any 4f levels.", "By our own rule, a cell is partly crystallised if its cations' strongest Bragg peak is over half a perfect crystal's. Glassy ones have 0.15 to 0.4 of it, and some lie between.", "The hybrid's gaps of these glasses can miss those of real films by about 2 eV either way. Silica's is 9.9 eV against a measured 8.9 (Afanas'ev and Stesmans, 2000), and MgO's barriers on GaN are 2.3 eV for holes and 0.1 for electrons, against a measured 1.2 and 2.8 (Supardan and colleagues, 2019)."], "quench_ps": 13.8, "partly_crystallised": false, "strongest_bragg_peak_of_the_cations": 0.176, "barriers_ev": {"electrons": -0.729, "holes": 1.203}, "r2scan_gap_at_one_k_point_ev": 1.555, "largest_force_left_ev_angstrom": 0.161, "structure_from_learned_potential": {"lattice_angstrom": [[9.228, 5.328, 0.0], [-9.228, 5.328, 0.0], [0.0, 0.0, 42.944]], "sites_fractional": [["Si", 0.0038, 0.5005, 0.641], ["Si", 0.1695, 0.8332, 0.6381], ["Si", 0.0045, 0.004, 0.6382], ["Si", 0.165, 0.331, 0.6375], ["Si", 0.3369, 0.6695, 0.6395], ["Si", 0.3397, 0.1699, 0.6392], ["Si", 0.5056, 0.504, 0.6392], ["Si", 0.6701, 0.8353, 0.6378], ["Si", 0.4987, 0.997, 0.6389], ["Si", 0.6714, 0.3415, 0.6387], ["Si", 0.8382, 0.6716, 0.6375], ["Si", 0.8356, 0.1688, 0.6372], ["C", 0.169, 0.6664, 0.6243], ["C", 0.335, 0.0011, 0.6239], ["C", 0.1714, 0.1677, 0.6235], ["C", 0.3352, 0.5008, 0.6249], ["C", 0.5028, 0.8345, 0.6234], ["C", 0.5036, 0.3371, 0.6236], ["C", 0.6705, 0.669, 0.6231], ["C", 0.8361, 0.0018, 0.6233], ["C", 0.6664, 0.1687, 0.6251], ["C", 0.839, 0.5043, 0.6243], ["C", 0.0042, 0.8368, 0.6239], ["C", 0.0012, 0.3353, 0.6232], ["Si", 0.1669, 0.6661, 0.5801], ["Si", 0.3335, 0.0001, 0.5798], ["Si", 0.1676, 0.1667, 0.5797], ["Si", 0.3336, 0.5002, 0.5802], ["Si", 0.5001, 0.8334, 0.5797], ["Si", 0.5005, 0.3341, 0.5798], ["Si", 0.667, 0.6667, 0.5795], ["Si", 0.8337, 0.0002, 0.5795], ["Si", 0.6661, 0.1669, 0.5801], ["Si", 0.8345, 0.5007, 0.58], ["Si", 0.0007, 0.8339, 0.5796], ["Si", 0.0003, 0.3341, 0.5796], ["C", 0.1667, 0.5, 0.565], ["C", 0.3333, 0.8333, 0.565], ["C", 0.1667, 1.0, 0.565], ["C", 0.3333, 0.3333, 0.565], ["C", 0.5, 0.6667, 0.565], ["C", 0.5, 0.1667, 0.565], ["C", 0.6667, 0.5, 0.565], ["C", 0.8333, 0.8333, 0.565], ["C", 0.6667, 1.0, 0.565], ["C", 0.8333, 0.3333, 0.565], ["C", 0.0, 0.6667, 0.565], ["C", 0.0, 0.1667, 0.565], ["Si", 0.1667, 0.5, 0.5209], ["Si", 0.3333, 0.8333, 0.5209], ["Si", 0.1667, 1.0, 0.5209], ["Si", 0.3333, 0.3333, 0.5209], ["Si", 0.5, 0.6667, 0.5209], ["Si", 0.5, 0.1667, 0.5209], ["Si", 0.6667, 0.5, 0.5209], ["Si", 0.8333, 0.8333, 0.5209], ["Si", 0.6667, 1.0, 0.5209], ["Si", 0.8333, 0.3333, 0.5209], ["Si", 0.0, 0.6667, 0.5209], ["Si", 0.0, 0.1667, 0.5209], ["C", 0.1667, 0.6667, 0.5062], ["C", 0.3333, 0.0, 0.5062], ["C", 0.1667, 0.1667, 0.5062], ["C", 0.3333, 0.5, 0.5062], ["C", 0.5, 0.8333, 0.5062], ["C", 0.5, 0.3333, 0.5062], ["C", 0.6667, 0.6667, 0.5062], ["C", 0.8333, 0.0, 0.5062], ["C", 0.6667, 0.1667, 0.5062], ["C", 0.8333, 0.5, 0.5062], ["C", 0.0, 0.8333, 0.5062], ["C", 0.0, 0.3333, 0.5062], ["Si", 0.1667, 0.6667, 0.4622], ["Si", 0.3333, 0.0, 0.4622], ["Si", 0.1667, 0.1667, 0.4622], ["Si", 0.3333, 0.5, 0.4622], ["Si", 0.5, 0.8333, 0.4622], ["Si", 0.5, 0.3333, 0.4622], ["Si", 0.6667, 0.6667, 0.4622], ["Si", 0.8333, 0.0, 0.4622], ["Si", 0.6667, 0.1667, 0.4622], ["Si", 0.8333, 0.5, 0.4622], ["Si", 0.0, 0.8333, 0.4622], ["Si", 0.0, 0.3333, 0.4622], ["C", 1.0, 0.5, 0.4477], ["C", 0.1667, 0.8333, 0.4477], ["C", 0.0, 0.0, 0.4477], ["C", 0.1667, 0.3333, 0.4477], ["C", 0.3333, 0.6667, 0.4477], ["C", 0.3333, 0.1667, 0.4477], ["C", 0.5, 0.5, 0.4477], ["C", 0.6667, 0.8333, 0.4477], ["C", 0.5, 1.0, 0.4477], ["C", 0.6667, 0.3333, 0.4477], ["C", 0.8333, 0.6667, 0.4477], ["C", 0.8333, 0.1667, 0.4477], ["Si", 1.0, 0.5, 0.4036], ["Si", 0.1667, 0.8333, 0.4036], ["Si", 0.0, 0.0, 0.4036], ["Si", 0.1667, 0.3333, 0.4036], ["Si", 0.3333, 0.6667, 0.4036], ["Si", 0.3333, 0.1667, 0.4036], ["Si", 0.5, 0.5, 0.4036], ["Si", 0.6667, 0.8333, 0.4036], ["Si", 0.5, 1.0, 0.4036], ["Si", 0.6667, 0.3333, 0.4036], ["Si", 0.8333, 0.6667, 0.4036], ["Si", 0.8333, 0.1667, 0.4036], ["C", 0.1667, 0.6667, 0.3889], ["C", 0.3333, 0.0, 0.3889], ["C", 0.1667, 0.1667, 0.3889], ["C", 0.3333, 0.5, 0.3889], ["C", 0.5, 0.8333, 0.3889], ["C", 0.5, 0.3333, 0.3889], ["C", 0.6667, 0.6667, 0.3889], ["C", 0.8333, 0.0, 0.3889], ["C", 0.6667, 0.1667, 0.3889], ["C", 0.8333, 0.5, 0.3889], ["C", 0.0, 0.8333, 0.3889], ["C", 0.0, 0.3333, 0.3889], ["H", 0.1667, 0.6667, 0.364], ["H", 0.3333, 0.0, 0.364], ["H", 0.1667, 0.1667, 0.364], ["H", 0.3333, 0.5, 0.364], ["H", 0.5, 0.8333, 0.364], ["H", 0.5, 0.3333, 0.364], ["H", 0.6667, 0.6667, 0.364], ["H", 0.8333, 0.0, 0.364], ["H", 0.6667, 0.1667, 0.364], ["H", 0.8333, 0.5, 0.364], ["H", 0.0, 0.8333, 0.364], ["H", 0.0, 0.3333, 0.364], ["Si", 0.9937, 0.4992, 0.9996], ["Si", 0.1631, 0.8347, 0.9992], ["Si", 0.9938, 0.0036, 0.9978], ["Si", 0.1665, 0.3399, 0.9995], ["Si", 0.3323, 0.6707, 0.9986], ["Si", 0.3356, 0.1684, 0.0004], ["Si", 0.4963, 0.5019, 0.0006], ["Si", 0.6635, 0.8356, 0.9994], ["Si", 0.4967, 0.0021, 0.9995], ["Si", 0.6618, 0.3361, 0.0004], ["Si", 0.8277, 0.6691, 0.9994], ["Si", 0.8312, 0.1698, 0.0005], ["C", 0.163, 0.6662, 0.0137], ["C", 0.331, 0.9999, 0.0148], ["C", 0.1652, 0.1693, 0.0125], ["C", 0.3306, 0.5039, 0.0145], ["C", 0.4981, 0.8364, 0.014], ["C", 0.4977, 0.3355, 0.0156], ["C", 0.664, 0.6704, 0.0147], ["C", 0.8294, 0.0023, 0.0144], ["C", 0.664, 0.1691, 0.0141], ["C", 0.8296, 0.5026, 0.0145], ["C", 0.9957, 0.8369, 0.0134], ["C", 0.9981, 0.3352, 0.0147], ["Si", 0.1661, 0.6663, 0.058], ["Si", 0.333, 0.9997, 0.0585], ["Si", 0.1663, 0.1669, 0.0577], ["Si", 0.3326, 0.5007, 0.0584], ["Si", 0.4996, 0.8337, 0.0582], ["Si", 0.4998, 0.3337, 0.0589], ["Si", 0.6665, 0.6677, 0.0585], ["Si", 0.8327, 0.0001, 0.0584], ["Si", 0.6661, 0.1669, 0.0584], ["Si", 0.8328, 0.5008, 0.0585], ["Si", 0.9991, 0.8341, 0.0578], ["Si", 0.9999, 0.3338, 0.0586], ["C", 0.1667, 0.5, 0.0732], ["C", 0.3333, 0.8333, 0.0732], ["C", 0.1667, 1.0, 0.0732], ["C", 0.3333, 0.3333, 0.0732], ["C", 0.5, 0.6667, 0.0732], ["C", 0.5, 0.1667, 0.0732], ["C", 0.6667, 0.5, 0.0732], ["C", 0.8333, 0.8333, 0.0732], ["C", 0.6667, 1.0, 0.0732], ["C", 0.8333, 0.3333, 0.0732], ["C", 0.0, 0.6667, 0.0732], ["C", 0.0, 0.1667, 0.0732], ["Si", 0.1667, 0.5, 0.1173], ["Si", 0.3333, 0.8333, 0.1173], ["Si", 0.1667, 1.0, 0.1173], ["Si", 0.3333, 0.3333, 0.1173], ["Si", 0.5, 0.6667, 0.1173], ["Si", 0.5, 0.1667, 0.1173], ["Si", 0.6667, 0.5, 0.1173], ["Si", 0.8333, 0.8333, 0.1173], ["Si", 0.6667, 1.0, 0.1173], ["Si", 0.8333, 0.3333, 0.1173], ["Si", 0.0, 0.6667, 0.1173], ["Si", 0.0, 0.1667, 0.1173], ["C", 0.1667, 0.6667, 0.132], ["C", 0.3333, 0.0, 0.132], ["C", 0.1667, 0.1667, 0.132], ["C", 0.3333, 0.5, 0.132], ["C", 0.5, 0.8333, 0.132], ["C", 0.5, 0.3333, 0.132], ["C", 0.6667, 0.6667, 0.132], ["C", 0.8333, 0.0, 0.132], ["C", 0.6667, 0.1667, 0.132], ["C", 0.8333, 0.5, 0.132], ["C", 0.0, 0.8333, 0.132], ["C", 0.0, 0.3333, 0.132], ["Si", 0.1667, 0.6667, 0.1759], ["Si", 0.3333, 0.0, 0.1759], ["Si", 0.1667, 0.1667, 0.1759], ["Si", 0.3333, 0.5, 0.1759], ["Si", 0.5, 0.8333, 0.1759], ["Si", 0.5, 0.3333, 0.1759], ["Si", 0.6667, 0.6667, 0.1759], ["Si", 0.8333, 0.0, 0.1759], ["Si", 0.6667, 0.1667, 0.1759], ["Si", 0.8333, 0.5, 0.1759], ["Si", 0.0, 0.8333, 0.1759], ["Si", 0.0, 0.3333, 0.1759], ["C", 1.0, 0.5, 0.1904], ["C", 0.1667, 0.8333, 0.1904], ["C", 0.0, 0.0, 0.1904], ["C", 0.1667, 0.3333, 0.1904], ["C", 0.3333, 0.6667, 0.1904], ["C", 0.3333, 0.1667, 0.1904], ["C", 0.5, 0.5, 0.1904], ["C", 0.6667, 0.8333, 0.1904], ["C", 0.5, 1.0, 0.1904], ["C", 0.6667, 0.3333, 0.1904], ["C", 0.8333, 0.6667, 0.1904], ["C", 0.8333, 0.1667, 0.1904], ["Si", 1.0, 0.5, 0.2345], ["Si", 0.1667, 0.8333, 0.2345], ["Si", 0.0, 0.0, 0.2345], ["Si", 0.1667, 0.3333, 0.2345], ["Si", 0.3333, 0.6667, 0.2345], ["Si", 0.3333, 0.1667, 0.2345], ["Si", 0.5, 0.5, 0.2345], ["Si", 0.6667, 0.8333, 0.2345], ["Si", 0.5, 1.0, 0.2345], ["Si", 0.6667, 0.3333, 0.2345], ["Si", 0.8333, 0.6667, 0.2345], ["Si", 0.8333, 0.1667, 0.2345], ["C", 0.1667, 0.6667, 0.2492], ["C", 0.3333, 0.0, 0.2492], ["C", 0.1667, 0.1667, 0.2492], ["C", 0.3333, 0.5, 0.2492], ["C", 0.5, 0.8333, 0.2492], ["C", 0.5, 0.3333, 0.2492], ["C", 0.6667, 0.6667, 0.2492], ["C", 0.8333, 0.0, 0.2492], ["C", 0.6667, 0.1667, 0.2492], ["C", 0.8333, 0.5, 0.2492], ["C", 0.0, 0.8333, 0.2492], ["C", 0.0, 0.3333, 0.2492], ["H", 0.1667, 0.6667, 0.2741], ["H", 0.3333, 0.0, 0.2741], ["H", 0.1667, 0.1667, 0.2741], ["H", 0.3333, 0.5, 0.2741], ["H", 0.5, 0.8333, 0.2741], ["H", 0.5, 0.3333, 0.2741], ["H", 0.6667, 0.6667, 0.2741], ["H", 0.8333, 0.0, 0.2741], ["H", 0.6667, 0.1667, 0.2741], ["H", 0.8333, 0.5, 0.2741], ["H", 0.0, 0.8333, 0.2741], ["H", 0.0, 0.3333, 0.2741], ["N", 0.5562, 0.1769, 0.7801], ["O", 0.9592, 0.831, 0.9068], ["Ti", 0.6902, 0.5279, 0.7045], ["O", 0.7679, 0.2324, 0.8543], ["Ti", 0.7378, 0.1865, 0.7691], ["O", 0.1932, 0.6861, 0.7364], ["O", 0.263, 0.386, 0.9043], ["O", 0.8564, 0.9895, 0.7277], ["N", 0.2992, 0.2025, 0.753], ["O", 0.2653, 0.0401, 0.9122], ["O", 0.8167, 0.663, 0.9607], ["Ti", 0.2123, 0.0063, 0.7571], ["O", 0.0659, 0.3171, 0.8394], ["N", 0.9459, 0.3003, 0.9076], ["Ti", 0.4461, 0.1294, 0.9303], ["Ti", 0.9373, 0.1959, 0.8673], ["O", 0.0057, 0.4936, 0.6786], ["Ti", 0.38, 0.3551, 0.8798], ["O", 0.8431, 0.6829, 0.6765], ["Ti", 0.7212, 0.3856, 0.8729], ["O", 0.7562, 0.2227, 0.7286], ["O", 0.1364, 0.8983, 0.8561], ["Tb", 0.9793, 0.4578, 0.8228], ["N", 0.4408, 0.0583, 0.8426], ["O", 0.3368, 0.9766, 0.7301], ["O", 0.3578, 0.1813, 0.6771], ["Ti", 0.9715, 0.1527, 0.7], ["O", 0.5512, 0.3718, 0.7302], ["N", 0.7214, 0.7001, 0.7296], ["Ti", 0.6318, 0.4973, 0.9374], ["O", 0.4381, 0.5309, 0.8571], ["Tb", 0.2936, 0.7818, 0.8696], ["Ti", 0.5906, 0.724, 0.8805], ["Ti", 0.4956, 0.3158, 0.772], ["O", 0.1486, 0.6188, 0.9035], ["O", 0.4481, 0.9517, 0.9035], ["O", 0.1565, 0.8291, 0.9621], ["Ti", 0.828, 0.6547, 0.7667], ["O", 0.1806, 0.6727, 0.8273], ["Ti", 0.7135, 0.8917, 0.8204], ["O", 0.8447, 0.171, 0.6754], ["Ti", 0.2461, 0.0437, 0.83], ["O", 0.8024, 0.4753, 0.9123], ["N", 0.9872, 0.0836, 0.8992], ["Ti", 0.3951, 0.6434, 0.7657], ["O", 0.4986, 0.0038, 0.9604], ["O", 0.5775, 0.4014, 0.8512], ["O", 0.8406, 0.1854, 0.9616], ["Tb", 0.3195, 0.3291, 0.7081], ["O", 0.9724, 0.4854, 0.9613], ["O", 0.3625, 0.1653, 0.9631], ["O", 0.2509, 0.1785, 0.8607], ["Ti", 0.5811, 0.0584, 0.8686], ["Ti", 0.4911, 0.9845, 0.8042], ["Tb", 0.1574, 0.282, 0.7857], ["O", 0.4946, 0.3261, 0.9096], ["O", 0.8403, 0.5426, 0.733], ["Ti", 0.5032, 0.8407, 0.9346], ["N", 0.5552, 0.8961, 0.8431], ["O", 0.8669, 0.5213, 0.8537], ["O", 0.9874, 0.6423, 0.7846], ["Ti", 0.8153, 0.319, 0.9329], ["O", 0.527, 0.8016, 0.7354], ["O", 0.147, 0.3074, 0.6754], ["Ti", 0.906, 0.8502, 0.7064], ["N", 0.5041, 0.4993, 0.9617], ["Ti", 0.8376, 0.8873, 0.9276], ["O", 0.2613, 0.9293, 0.7934], ["Ti", 0.7143, 0.8613, 0.7541], ["O", 0.3869, 0.5293, 0.7331], ["O", 0.0768, 0.2784, 0.7331], ["O", 0.3966, 0.3746, 0.8017], ["Ti", 0.5574, 0.5357, 0.8236], ["Tb", 0.007, 0.6754, 0.9304], ["O", 0.6728, 0.5092, 0.7879], ["O", 0.0326, 0.8751, 0.7384], ["O", 0.6691, 0.8265, 0.6759], ["Tb", 0.9966, 0.4587, 0.7282], ["O", 0.6624, 0.8423, 0.9605], ["Ti", 0.1886, 0.7184, 0.7864], ["O", 0.1715, 0.8237, 0.6766], ["O", 0.1367, 0.0735, 0.8006], ["O", 0.9162, 0.3287, 0.7807], ["N", 0.5209, 0.5183, 0.6795], ["O", 0.6457, 0.2015, 0.9069], ["Ti", 0.1103, 0.0032, 0.89], ["O", 0.6596, 0.3359, 0.9618], ["O", 0.8582, 0.0304, 0.8417], ["O", 0.2038, 0.5289, 0.7815], ["Ti", 0.5097, 0.6825, 0.6997], ["O", 0.3939, 0.8091, 0.7831], ["N", 0.6825, 0.9956, 0.7846], ["Ti", 0.2949, 0.8112, 0.7037], ["O", 0.6912, 0.7218, 0.8426], ["O", 0.5336, 0.667, 0.7926], ["Tb", 0.5384, 0.1654, 0.7085], ["O", 0.6749, 0.3609, 0.6769], ["O", 0.813, 0.8222, 0.7849], ["Ti", 0.2589, 0.5513, 0.9238], ["O", 0.6864, 0.9051, 0.9035], ["N", 0.4168, 0.6925, 0.9012], ["O", 0.1608, 0.3512, 0.9608], ["N", 0.002, 0.0091, 0.6787], ["O", 0.4828, 0.9853, 0.6771], ["N", 0.9658, 0.0143, 0.958], ["Ti", 0.0134, 0.2039, 0.9354], ["N", 0.3547, 0.6877, 0.6797], ["O", 0.6642, 0.6503, 0.9076], ["N", 0.3469, 0.6836, 0.9583]]}, "structure_after_r2scan": {"lattice_angstrom": [[9.228, 5.328, 0.0], [-9.228, 5.328, 0.0], [0.0, 0.0, 42.944]], "sites_fractional": [["Si", 0.0031, 0.4994, 0.6408], ["Si", 0.1691, 0.8319, 0.6381], ["Si", 0.0033, 0.0033, 0.6383], ["Si", 0.1629, 0.3293, 0.6376], ["Si", 0.3363, 0.6683, 0.6389], ["Si", 0.3396, 0.1683, 0.639], ["Si", 0.5048, 0.5029, 0.6387], ["Si", 0.6694, 0.8342, 0.6375], ["Si", 0.4979, 0.9957, 0.6387], ["Si", 0.6707, 0.3403, 0.6384], ["Si", 0.8372, 0.6705, 0.6374], ["Si", 0.8345, 0.1673, 0.6369], ["C", 0.1682, 0.6655, 0.6242], ["C", 0.3343, 0.9997, 0.6239], ["C", 0.171, 0.1669, 0.6237], ["C", 0.3336, 0.4989, 0.6249], ["C", 0.5025, 0.8338, 0.6233], ["C", 0.5032, 0.3359, 0.6235], ["C", 0.67, 0.6683, 0.623], ["C", 0.8353, 0.0008, 0.6232], ["C", 0.6657, 0.1678, 0.6251], ["C", 0.8384, 0.5035, 0.6244], ["C", 0.0037, 0.8359, 0.6242], ["C", 0.0001, 0.3341, 0.6232], ["Si", 0.1668, 0.6659, 0.58], ["Si", 0.3333, 0.9998, 0.5798], ["Si", 0.1675, 0.1663, 0.5797], ["Si", 0.3332, 0.4997, 0.5801], ["Si", 0.5002, 0.8334, 0.5796], ["Si", 0.5004, 0.334, 0.5797], ["Si", 0.667, 0.6665, 0.5794], ["Si", 0.8336, 0.9999, 0.5794], ["Si", 0.6659, 0.1667, 0.5801], ["Si", 0.8344, 0.5006, 0.58], ["Si", 0.0007, 0.8339, 0.5797], ["Si", 0.0001, 0.334, 0.5796], ["C", 0.1667, 0.5, 0.565], ["C", 0.3333, 0.8333, 0.565], ["C", 0.1667, 1.0, 0.565], ["C", 0.3333, 0.3333, 0.565], ["C", 0.5, 0.6667, 0.565], ["C", 0.5, 0.1667, 0.565], ["C", 0.6667, 0.5, 0.565], ["C", 0.8333, 0.8333, 0.565], ["C", 0.6667, 1.0, 0.565], ["C", 0.8333, 0.3333, 0.565], ["C", 0.0, 0.6667, 0.565], ["C", 0.0, 0.1667, 0.565], ["Si", 0.1667, 0.5, 0.5209], ["Si", 0.3333, 0.8333, 0.5209], ["Si", 0.1667, 1.0, 0.5209], ["Si", 0.3333, 0.3333, 0.5209], ["Si", 0.5, 0.6667, 0.5209], ["Si", 0.5, 0.1667, 0.5209], ["Si", 0.6667, 0.5, 0.5209], ["Si", 0.8333, 0.8333, 0.5209], ["Si", 0.6667, 1.0, 0.5209], ["Si", 0.8333, 0.3333, 0.5209], ["Si", 0.0, 0.6667, 0.5209], ["Si", 0.0, 0.1667, 0.5209], ["C", 0.1667, 0.6667, 0.5062], ["C", 0.3333, 0.0, 0.5062], ["C", 0.1667, 0.1667, 0.5062], ["C", 0.3333, 0.5, 0.5062], ["C", 0.5, 0.8333, 0.5062], ["C", 0.5, 0.3333, 0.5062], ["C", 0.6667, 0.6667, 0.5062], ["C", 0.8333, 0.0, 0.5062], ["C", 0.6667, 0.1667, 0.5062], ["C", 0.8333, 0.5, 0.5062], ["C", 0.0, 0.8333, 0.5062], ["C", 0.0, 0.3333, 0.5062], ["Si", 0.1667, 0.6667, 0.4622], ["Si", 0.3333, 0.0, 0.4622], ["Si", 0.1667, 0.1667, 0.4622], ["Si", 0.3333, 0.5, 0.4622], ["Si", 0.5, 0.8333, 0.4622], ["Si", 0.5, 0.3333, 0.4622], ["Si", 0.6667, 0.6667, 0.4622], ["Si", 0.8333, 0.0, 0.4622], ["Si", 0.6667, 0.1667, 0.4622], ["Si", 0.8333, 0.5, 0.4622], ["Si", 0.0, 0.8333, 0.4622], ["Si", 0.0, 0.3333, 0.4622], ["C", 1.0, 0.5, 0.4477], ["C", 0.1667, 0.8333, 0.4477], ["C", 0.0, 0.0, 0.4477], ["C", 0.1667, 0.3333, 0.4477], ["C", 0.3333, 0.6667, 0.4477], ["C", 0.3333, 0.1667, 0.4477], ["C", 0.5, 0.5, 0.4477], ["C", 0.6667, 0.8333, 0.4477], ["C", 0.5, 1.0, 0.4477], ["C", 0.6667, 0.3333, 0.4477], ["C", 0.8333, 0.6667, 0.4477], ["C", 0.8333, 0.1667, 0.4477], ["Si", 1.0, 0.5, 0.4036], ["Si", 0.1667, 0.8333, 0.4036], ["Si", 0.0, 0.0, 0.4036], ["Si", 0.1667, 0.3333, 0.4036], ["Si", 0.3333, 0.6667, 0.4036], ["Si", 0.3333, 0.1667, 0.4036], ["Si", 0.5, 0.5, 0.4036], ["Si", 0.6667, 0.8333, 0.4036], ["Si", 0.5, 1.0, 0.4036], ["Si", 0.6667, 0.3333, 0.4036], ["Si", 0.8333, 0.6667, 0.4036], ["Si", 0.8333, 0.1667, 0.4036], ["C", 0.1667, 0.6667, 0.3889], ["C", 0.3333, 0.0, 0.3889], ["C", 0.1667, 0.1667, 0.3889], ["C", 0.3333, 0.5, 0.3889], ["C", 0.5, 0.8333, 0.3889], ["C", 0.5, 0.3333, 0.3889], ["C", 0.6667, 0.6667, 0.3889], ["C", 0.8333, 0.0, 0.3889], ["C", 0.6667, 0.1667, 0.3889], ["C", 0.8333, 0.5, 0.3889], ["C", 0.0, 0.8333, 0.3889], ["C", 0.0, 0.3333, 0.3889], ["H", 0.1667, 0.6667, 0.364], ["H", 0.3333, 0.0, 0.364], ["H", 0.1667, 0.1667, 0.364], ["H", 0.3333, 0.5, 0.364], ["H", 0.5, 0.8333, 0.364], ["H", 0.5, 0.3333, 0.364], ["H", 0.6667, 0.6667, 0.364], ["H", 0.8333, 0.0, 0.364], ["H", 0.6667, 0.1667, 0.364], ["H", 0.8333, 0.5, 0.364], ["H", 0.0, 0.8333, 0.364], ["H", 0.0, 0.3333, 0.364], ["Si", 0.9943, 0.4954, 0.9993], ["Si", 0.1624, 0.8299, 0.9989], ["Si", 0.9942, 0.9989, 0.9987], ["Si", 0.1652, 0.3347, 0.9991], ["Si", 0.3323, 0.6676, 0.999], ["Si", 0.3354, 0.1646, 0.9997], ["Si", 0.497, 0.4979, 0.9996], ["Si", 0.6631, 0.8315, 0.0013], ["Si", 0.4965, 0.9989, 0.0001], ["Si", 0.6617, 0.3319, 0.0006], ["Si", 0.829, 0.6665, 0.9999], ["Si", 0.831, 0.166, 0.0011], ["C", 0.1629, 0.663, 0.0137], ["C", 0.33, 0.9965, 0.0145], ["C", 0.1658, 0.1661, 0.0124], ["C", 0.3307, 0.4998, 0.0138], ["C", 0.4978, 0.8336, 0.0147], ["C", 0.4972, 0.3319, 0.0153], ["C", 0.664, 0.6659, 0.0149], ["C", 0.8299, 0.9994, 0.0149], ["C", 0.664, 0.1659, 0.0143], ["C", 0.8301, 0.4996, 0.0141], ["C", 0.9966, 0.8332, 0.0137], ["C", 0.9983, 0.332, 0.0147], ["Si", 0.166, 0.6656, 0.058], ["Si", 0.3327, 0.9991, 0.0584], ["Si", 0.1666, 0.1664, 0.0578], ["Si", 0.3326, 0.4998, 0.0582], ["Si", 0.4993, 0.8333, 0.0587], ["Si", 0.4995, 0.3331, 0.0587], ["Si", 0.6663, 0.6663, 0.0587], ["Si", 0.8329, 0.9998, 0.0588], ["Si", 0.666, 0.1664, 0.0586], ["Si", 0.8328, 0.5003, 0.0584], ["Si", 0.9993, 0.8334, 0.0581], ["Si", 0.0002, 0.3335, 0.0586], ["C", 0.1667, 0.5, 0.0732], ["C", 0.3333, 0.8333, 0.0732], ["C", 0.1667, 1.0, 0.0732], ["C", 0.3333, 0.3333, 0.0732], ["C", 0.5, 0.6667, 0.0732], ["C", 0.5, 0.1667, 0.0732], ["C", 0.6667, 0.5, 0.0732], ["C", 0.8333, 0.8333, 0.0732], ["C", 0.6667, 1.0, 0.0732], ["C", 0.8333, 0.3333, 0.0732], ["C", 0.0, 0.6667, 0.0732], ["C", 0.0, 0.1667, 0.0732], ["Si", 0.1667, 0.5, 0.1173], ["Si", 0.3333, 0.8333, 0.1173], ["Si", 0.1667, 1.0, 0.1173], ["Si", 0.3333, 0.3333, 0.1173], ["Si", 0.5, 0.6667, 0.1173], ["Si", 0.5, 0.1667, 0.1173], ["Si", 0.6667, 0.5, 0.1173], ["Si", 0.8333, 0.8333, 0.1173], ["Si", 0.6667, 1.0, 0.1173], ["Si", 0.8333, 0.3333, 0.1173], ["Si", 0.0, 0.6667, 0.1173], ["Si", 0.0, 0.1667, 0.1173], ["C", 0.1667, 0.6667, 0.132], ["C", 0.3333, 0.0, 0.132], ["C", 0.1667, 0.1667, 0.132], ["C", 0.3333, 0.5, 0.132], ["C", 0.5, 0.8333, 0.132], ["C", 0.5, 0.3333, 0.132], ["C", 0.6667, 0.6667, 0.132], ["C", 0.8333, 0.0, 0.132], ["C", 0.6667, 0.1667, 0.132], ["C", 0.8333, 0.5, 0.132], ["C", 0.0, 0.8333, 0.132], ["C", 0.0, 0.3333, 0.132], ["Si", 0.1667, 0.6667, 0.1759], ["Si", 0.3333, 0.0, 0.1759], ["Si", 0.1667, 0.1667, 0.1759], ["Si", 0.3333, 0.5, 0.1759], ["Si", 0.5, 0.8333, 0.1759], ["Si", 0.5, 0.3333, 0.1759], ["Si", 0.6667, 0.6667, 0.1759], ["Si", 0.8333, 0.0, 0.1759], ["Si", 0.6667, 0.1667, 0.1759], ["Si", 0.8333, 0.5, 0.1759], ["Si", 0.0, 0.8333, 0.1759], ["Si", 0.0, 0.3333, 0.1759], ["C", 1.0, 0.5, 0.1904], ["C", 0.1667, 0.8333, 0.1904], ["C", 0.0, 0.0, 0.1904], ["C", 0.1667, 0.3333, 0.1904], ["C", 0.3333, 0.6667, 0.1904], ["C", 0.3333, 0.1667, 0.1904], ["C", 0.5, 0.5, 0.1904], ["C", 0.6667, 0.8333, 0.1904], ["C", 0.5, 1.0, 0.1904], ["C", 0.6667, 0.3333, 0.1904], ["C", 0.8333, 0.6667, 0.1904], ["C", 0.8333, 0.1667, 0.1904], ["Si", 1.0, 0.5, 0.2345], ["Si", 0.1667, 0.8333, 0.2345], ["Si", 0.0, 0.0, 0.2345], ["Si", 0.1667, 0.3333, 0.2345], ["Si", 0.3333, 0.6667, 0.2345], ["Si", 0.3333, 0.1667, 0.2345], ["Si", 0.5, 0.5, 0.2345], ["Si", 0.6667, 0.8333, 0.2345], ["Si", 0.5, 1.0, 0.2345], ["Si", 0.6667, 0.3333, 0.2345], ["Si", 0.8333, 0.6667, 0.2345], ["Si", 0.8333, 0.1667, 0.2345], ["C", 0.1667, 0.6667, 0.2492], ["C", 0.3333, 0.0, 0.2492], ["C", 0.1667, 0.1667, 0.2492], ["C", 0.3333, 0.5, 0.2492], ["C", 0.5, 0.8333, 0.2492], ["C", 0.5, 0.3333, 0.2492], ["C", 0.6667, 0.6667, 0.2492], ["C", 0.8333, 0.0, 0.2492], ["C", 0.6667, 0.1667, 0.2492], ["C", 0.8333, 0.5, 0.2492], ["C", 0.0, 0.8333, 0.2492], ["C", 0.0, 0.3333, 0.2492], ["H", 0.1667, 0.6667, 0.2741], ["H", 0.3333, 0.0, 0.2741], ["H", 0.1667, 0.1667, 0.2741], ["H", 0.3333, 0.5, 0.2741], ["H", 0.5, 0.8333, 0.2741], ["H", 0.5, 0.3333, 0.2741], ["H", 0.6667, 0.6667, 0.2741], ["H", 0.8333, 0.0, 0.2741], ["H", 0.6667, 0.1667, 0.2741], ["H", 0.8333, 0.5, 0.2741], ["H", 0.0, 0.8333, 0.2741], ["H", 0.0, 0.3333, 0.2741], ["N", 0.5559, 0.1744, 0.7783], ["O", 0.9717, 0.8271, 0.9092], ["Ti", 0.6867, 0.5238, 0.7033], ["O", 0.7436, 0.2427, 0.8524], ["Ti", 0.7418, 0.1838, 0.7694], ["O", 0.2067, 0.6869, 0.7374], ["O", 0.2852, 0.391, 0.902], ["O", 0.849, 0.9827, 0.7281], ["N", 0.2994, 0.198, 0.7521], ["O", 0.2864, 0.0268, 0.9089], ["O", 0.8195, 0.6664, 0.9604], ["Ti", 0.2094, 0.0018, 0.7561], ["O", 0.0825, 0.3314, 0.8386], ["N", 0.9332, 0.2713, 0.9064], ["Ti", 0.4508, 0.1169, 0.9312], ["Ti", 0.9821, 0.2004, 0.869], ["O", 0.0059, 0.4936, 0.6785], ["Ti", 0.3983, 0.3594, 0.8759], ["O", 0.8408, 0.6816, 0.6766], ["Ti", 0.7118, 0.3864, 0.8728], ["O", 0.7623, 0.2185, 0.7288], ["O", 0.1136, 0.8977, 0.8531], ["Tb", 0.9645, 0.4498, 0.8254], ["N", 0.4334, 0.0224, 0.8416], ["O", 0.3384, 0.9734, 0.73], ["O", 0.3587, 0.1783, 0.677], ["Ti", 0.9643, 0.1487, 0.7006], ["O", 0.5499, 0.371, 0.7297], ["N", 0.7162, 0.6953, 0.7296], ["Ti", 0.6312, 0.4813, 0.9368], ["O", 0.4434, 0.543, 0.854], ["Tb", 0.333, 0.7521, 0.8663], ["Ti", 0.6228, 0.7305, 0.8804], ["Ti", 0.4921, 0.3145, 0.771], ["O", 0.173, 0.6036, 0.902], ["O", 0.4615, 0.9319, 0.9027], ["O", 0.1536, 0.8186, 0.9618], ["Ti", 0.8308, 0.651, 0.766], ["O", 0.1667, 0.6637, 0.8292], ["Ti", 0.7333, 0.9028, 0.822], ["O", 0.8397, 0.166, 0.6752], ["Ti", 0.2401, 0.035, 0.8284], ["O", 0.8094, 0.4632, 0.9135], ["N", 0.0539, 0.1196, 0.8982], ["Ti", 0.3901, 0.6426, 0.7637], ["O", 0.4986, 0.9981, 0.961], ["O", 0.5728, 0.4038, 0.8483], ["O", 0.8384, 0.1753, 0.9623], ["Tb", 0.3146, 0.3235, 0.7073], ["O", 0.975, 0.4784, 0.9611], ["O", 0.3604, 0.1595, 0.9621], ["O", 0.2756, 0.1818, 0.8576], ["Ti", 0.5867, 0.0546, 0.8689], ["Ti", 0.4871, 0.9873, 0.8016], ["Tb", 0.1533, 0.2832, 0.786], ["O", 0.51, 0.3254, 0.9062], ["O", 0.8387, 0.5387, 0.7323], ["Ti", 0.5085, 0.8301, 0.9366], ["N", 0.5873, 0.8883, 0.8503], ["O", 0.8606, 0.5299, 0.8561], ["O", 0.9865, 0.6343, 0.7839], ["Ti", 0.8146, 0.3046, 0.9327], ["O", 0.5205, 0.8012, 0.7351], ["O", 0.1414, 0.3051, 0.6756], ["Ti", 0.9, 0.8488, 0.7062], ["N", 0.5059, 0.4942, 0.9604], ["Ti", 0.8307, 0.8382, 0.9349], ["O", 0.2636, 0.9255, 0.7914], ["Ti", 0.7078, 0.8467, 0.755], ["O", 0.3845, 0.5266, 0.7324], ["O", 0.0748, 0.2734, 0.7338], ["O", 0.3959, 0.3811, 0.799], ["Ti", 0.5581, 0.5446, 0.8206], ["Tb", 0.0253, 0.6612, 0.9276], ["O", 0.6746, 0.5061, 0.7868], ["O", 0.0281, 0.8674, 0.7374], ["O", 0.6678, 0.8239, 0.6758], ["Tb", 0.0014, 0.4622, 0.7282], ["O", 0.6609, 0.8298, 0.9625], ["Ti", 0.1869, 0.7097, 0.7884], ["O", 0.1727, 0.8218, 0.6768], ["O", 0.1371, 0.0683, 0.7989], ["O", 0.9165, 0.3247, 0.7822], ["N", 0.5199, 0.5166, 0.6792], ["O", 0.6424, 0.186, 0.9083], ["Ti", 0.1196, 0.9911, 0.8905], ["O", 0.6585, 0.3286, 0.9618], ["O", 0.8832, 0.0446, 0.8418], ["O", 0.203, 0.5271, 0.7814], ["Ti", 0.5092, 0.6811, 0.6992], ["O", 0.3934, 0.7957, 0.7899], ["N", 0.6817, 0.9945, 0.7864], ["Ti", 0.2995, 0.8119, 0.7031], ["O", 0.7055, 0.7217, 0.8404], ["O", 0.5418, 0.6694, 0.7883], ["Tb", 0.5418, 0.1637, 0.7089], ["O", 0.6748, 0.3604, 0.6769], ["O", 0.8184, 0.8215, 0.7846], ["Ti", 0.2823, 0.5412, 0.9242], ["O", 0.7338, 0.8938, 0.9064], ["N", 0.4503, 0.6854, 0.9043], ["O", 0.1565, 0.3364, 0.9599], ["N", 0.999, 0.009, 0.679], ["O", 0.4814, 0.9821, 0.6771], ["N", 0.9649, 0.9984, 0.9586], ["Ti", 0.009, 0.1815, 0.9364], ["N", 0.3547, 0.6845, 0.6793], ["O", 0.6777, 0.6289, 0.9055], ["N", 0.3496, 0.6813, 0.9587]]}, "definitions": "The barrier for holes is the channel's valence edge less the insulator's, and that for electrons is the insulator's conduction edge less the channel's. By our own rule, the glass's valence edge passes over one filled level for every 20 anions, which in oxides usually puts it 0.2 to 0.7 eV under the highest, and with nitrogen can put it further. Its conduction edge passes over up to as many empty levels that are spread over fewer than ten atoms.", "run_times": ["r²SCAN and HSE06 on the channel's crystal in our DFT code (8 atoms): 8 s on 16 vCPUs (Intel Xeon).", "melt, quench and vibrations of the glass with PET-MAD, 6 runs (109 atoms): 2,028 to 2,793 s each on 4 vCPUs (AMD EPYC).", "r²SCAN relaxation of the glass in our DFT code, 6 runs (109 atoms): 340 to 1,293 s each on 16 vCPUs (Intel Xeon).", "levels of the glass in our DFT code, once with HSE06 and twice with dielectric-dependent PBE0, 6 runs (109 atoms): 410 to 664 s each on 16 vCPUs (Intel Xeon).", "melt and quench of the insulator on the channel with PET-MAD, 10 runs (277 atoms): 1,027 to 2,147 s each on 16 vCPUs (AMD EPYC).", "r²SCAN relaxation of the stack in our DFT code, 10 runs (373 atoms): 274 to 727 s each on 16 vCPUs (Intel Xeon)."]}